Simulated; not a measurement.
{"formula": "CaAu2Sb", "space_group": "Fm-3m", "property": "optical response and colour of a metal", "method": {"name": "r²SCAN", "program": "dft", "known_error": "In our tests on 21 metals, its reflectance near 633 nm missed the measured one by 4 percentage points in the median, but by 19 to 28 in copper, TiN and AuAl₂, and in an earlier test by 38 in VN."}, "notes": ["The spectrum is that of independent particles, without local fields or spin–orbit coupling. The free electrons' damping isn't calculated, but taken as 0.1 eV. The transitions between bands are smeared by 0.1 eV, and their lifetimes, which would smooth peaks and dips, are left out.", "A reflectance is a flat surface's at normal incidence, and the colour is that of its mirror reflection in daylight. They and ε are means over polarisations. The film is free-standing and has that mean ε, and the sunlight is AM1.5G. The sphere is far smaller than the wavelength, and a value for a range is a mean over photon energy. The dip is the lowest clear local minimum from 390 to 750 nm, and its place is only rough.", "r²SCAN puts the filled d bands of Au too high, so any transitions from them begin too low, in a true metal by some tenths of an eV.", "The lowest plasmon is taken as the first energy at which ε₁ rises through zero with an ε₂ under 2, or under 5 if that zero is sharp. The strongest peak of energy loss can lie far higher. Over 8 eV ε₁ often grazes zero, so the plasmon can be many eV wide, and another zero could have counted. Its energy hasn't been tested against measurement."], "values": {"unscreened_plasma_energy_of_free_electrons_eV": 6.4, "lowest_plasmon_eV": 12.32, "interband_onset_eV": null, "reflectance_percent": {"450 nm": 56, "550 nm": 61, "633 nm": 71, "650 nm": 72}, "permittivity_at_633_nm": {"ε1": -13, "ε2": 13}, "dip_in_reflectance": {"wavelength_nm": 480, "reflectance_percent": 49}, "interband_ε2": {"0.5 eV": 36, "0.75 eV": 24, "1 eV": 28, "1.25 eV": 35, "1.5 eV": 27, "2 eV": 12, "3 eV": 9.7, "5 eV": 7.4}, "plasmonic_quality_−ε1/ε2_at_633_nm": 0.99, "colour_CIELAB": {"L*": 83, "a*": 7, "b*": 7, "C*": 10}, "sunlight_absorbed_by_an_opaque_piece_percent": 31, "daylight_through_a_10_nm_film_percent": 35, "absorption_of_a_small_sphere_in_water_um2_per_um3": {"400 to 700 nm": 21, "700 to 1350 nm": 3.9}, "mean_interband_ε2_from_800_to_2500_nm": 29}, "structure": {"cell": {"a": 7.054}, "sites": [["Ca", "4a", 0, 0, 0], ["Au", "8c", 0.25, 0.25, 0.25], ["Sb", "4b", 0.5, 0.5, 0.5]], "relaxed_in": "r²SCAN", "starting_structure": "a calculated one from the Alexandria database"}, "ground_state": {"method": "r²SCAN", "program": "dft", "energy_above_hull_meV_per_atom": 160, "magnetic_order": "none"}, "notes_on_the_results": {"notes": ["The mean ε₁ first rises through zero at 4.35 eV, but with an ε₂ of 6.3 that is too damped to count as a plasmon. The lowest zero that is sharp, or has little loss, is the plasmon at 12.32 eV.", "Up to 8 eV, the mean ε₂ of the transitions between bands has local peaks of 35 at 1.3 eV, 13 at 2.7 eV and 7.7 at 4.9 eV. It is already over 1 at 0.3 eV, the lowest energy that is looked at, so no onset is given. A clear window, in which it stays under 1 just above the plasmon, is looked for only where the plasmon lies under 5 eV.", "Between 0.5 and 5 eV, a small sphere of it in water absorbs with its most prominent peak at 3.64 eV, where its cross-section for each volume is 70 μm² per μm³ and ε is −2.4 + 5.4i. The sphere's plasmon needs ε₁ near −3.5 and a small ε₂."]}, "run_times": {"this_property": ["r²SCAN single point with independent-particle optics (4 atoms, 9×9×9 k-mesh, 63 bands, k·p interpolation between the k-points): 13 s on 4 vCPUs (AMD EPYC)."]}}